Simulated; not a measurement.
{"formula": "AgInZrS4", "space_group": "Imma", "property": "Seebeck coefficient against doping and temperature", "of": {"carriers": "electrons"}, "method": {"name": "Boltzmann equation at a constant relaxation time, on HSE06's bands with spin–orbit coupling, as our own script fitted them to its levels and r²SCAN's", "program": "The DFT code and BoltzTraP2 26.3.1", "known_error": "In our tests on 16 doped crystals with gaps under 1 eV in r²SCAN, it missed 66 measured coefficients by 20 μV/K in the median, and nine in ten by under 70."}, "notes": ["BoltzTraP2 interpolated the bands from 281 k-points that symmetry leaves distinct, and misses further points near the edges by about 2 meV.", "Each mass is that of one parabolic band with as many electrons and the same conductivity or Seebeck coefficient.", "The values without an axis are for grains of all orientations side by side.", "While one sign of carrier conducts, the coefficient depends on how the relaxation time changes with energy, and not on its length. The second set of values has scattering in proportion to the density of states, which in doped crystals missed measurements by more, nearly always falling short, and sometimes had the wrong sign.", "Doping only moves the Fermi level in the static crystal's bands, which is crude at 10²¹ per cm³. Phonon drag and polarons are left out, and whether the crystal can be so doped or so heated isn't calculated.", "The remaining notes are on the crystal's structure and ground state.", "r²SCAN puts Cu's and Ag's filled d levels too high, so such a compound's gap is typically 0.6 to 1.1 eV too narrow, and can close."], "caution": "Some of these results are doubtful; see the notes after them.", "structure": {"cell": {"a": 7.541, "b": 7.606, "c": 11.089}, "sites": [["Ag", "4e", 0, 0.25, 0.621], ["In", "4a", 0, 0, 0], ["Zr", "4c", 0.25, 0.25, 0.25], ["S", "8h", 0, 0.0195, 0.2469], ["S", "8i", 0.2334, 0.25, 0.0151]], "relaxed_in": "r²SCAN", "starting_structure": "a calculated one from the Alexandria database"}, "values": {"net_doping_per_cm3": [1e+18, 1e+19, 1e+20, 1e+21], "seebeck_coefficient_microvolt_per_K": {"300 K": [-379, -192, -62, -47], "600 K": [-478, -284, -124, -78], "900 K": [-552, -357, -186, -104]}, "seebeck_coefficient_with_scattering_by_density_of_states_microvolt_per_K": {"300 K": [-321, -140, -22, 4], "600 K": [-411, -218, -56, 9], "900 K": [-468, -272, -93, 4]}, "seebeck_coefficient_by_axis_microvolt_per_K": {"a": {"300 K": [-375, -188, -62, -63], "600 K": [-478, -285, -133, -104], "900 K": [-569, -375, -213, -133]}, "b": {"300 K": [-380, -192, -60, -33], "600 K": [-475, -281, -115, -55], "900 K": [-539, -343, -167, -75]}, "c": {"300 K": [-382, -195, -65, -43], "600 K": [-482, -288, -127, -72], "900 K": [-555, -360, -187, -97]}}, "conductivity_over_relaxation_time_1e18_per_ohm_m_s": {"300 K": [0.064, 0.62, 5.0, 28], "600 K": [0.055, 0.54, 4.6, 27], "900 K": [0.046, 0.46, 4.0, 26]}, "conductivity_over_relaxation_time_by_axis_1e18_per_ohm_m_s": {"a": {"300 K": [0.05, 0.48, 3.7, 30], "600 K": [0.042, 0.41, 3.5, 30], "900 K": [0.037, 0.36, 3.3, 30]}, "b": {"300 K": [0.083, 0.81, 6.5, 26], "600 K": [0.071, 0.7, 5.8, 25], "900 K": [0.058, 0.57, 4.8, 23]}, "c": {"300 K": [0.06, 0.58, 4.9, 28], "600 K": [0.053, 0.52, 4.5, 27], "900 K": [0.045, 0.44, 4.0, 25]}}, "undoped_seebeck_coefficient_microvolt_per_K": {"900 K": -292}, "undoped_seebeck_coefficient_with_scattering_by_density_of_states_microvolt_per_K": {"900 K": -776}, "undoped_seebeck_coefficient_by_axis_microvolt_per_K": {"a": {"900 K": -13}, "b": {"900 K": -419}, "c": {"900 K": -439}}, "undoped_conductivity_over_relaxation_time_1e18_per_ohm_m_s": {"900 K": 0.00095}, "undoped_conductivity_over_relaxation_time_by_axis_1e18_per_ohm_m_s": {"a": {"900 K": 0.00094}, "b": {"900 K": 0.0011}, "c": {"900 K": 0.00084}}, "undoped_carriers_of_each_sign_per_cm3": {"900 K": 1.4e+16}, "fermi_level_above_the_conduction_band_bottom_eV": {"300 K": [-0.05, 0.02, 0.16, 0.46], "600 K": [-0.16, -0.03, 0.14, 0.44], "900 K": [-0.3, -0.12, 0.1, 0.41]}, "conductivity_mass_in_electron_masses": {"300 K": [0.44, 0.45, 0.56, 1.0], "600 K": [0.51, 0.52, 0.62, 1.0], "900 K": [0.61, 0.62, 0.7, 1.1]}, "seebeck_mass_in_electron_masses": {"300 K": [0.41, 0.42, 0.46, 1.6], "600 K": [0.44, 0.45, 0.5, 1.4], "900 K": [0.53, 0.53, 0.61, 1.3]}, "highest_power_factor_over_relaxation_time_1e10_W_per_m_K2_s": {"300 K": 6.2, "600 K": 17, "900 K": 28}, "doping_at_that_power_factor_per_cm3": {"300 K": 1e+21, "600 K": 1e+21, "900 K": 1e+21}, "seebeck_coefficient_at_that_power_factor_microvolt_per_K": {"300 K": -47, "600 K": -78, "900 K": -104}, "with_a_coefficient_of_at_least_100_microvolt_per_K": {"highest_power_factor_over_relaxation_time_1e10_W_per_m_K2_s": {"300 K": 2.5, "600 K": 7.1}, "doping_at_that_power_factor_per_cm3": {"300 K": 2e+19, "600 K": 2e+20}, "seebeck_coefficient_at_that_power_factor_microvolt_per_K": {"300 K": -138, "600 K": -100}}, "gap_of_these_bands_eV": 1.45}, "ground_state": {"method": "r²SCAN", "program": "dft", "energy_above_hull_meV_per_atom": 17, "magnetic_order": "none"}, "notes_on_the_results": {"notes": ["The bands are r²SCAN's, corrected by a fit to HSE06's own levels at 36 k-points. Near the edges the fit misses a point that is left out of it by about 5 meV, on average.", "The bands have a gap of 1.45 eV, against a gap of 0.90 eV in r²SCAN with spin–orbit coupling.", "Within 0.3 eV of their bottom, the conduction bands have minima at Γ (one valley).", "The undoped values hang on the gap, and the coefficient above all on the assumption that electrons and holes have the same relaxation time. At 900 K they hold only for a perfect crystal, since a real one's defects can outnumber so few carriers. At 900 K the coefficient can be tens of μV/K off, since the sums count no state over 18 kT from the Fermi level. At 300 and 600 K the gap is too wide for the sums to give them.", "The highest power factor is sought among the dopings of 10¹⁷ to 10²¹ per cm³ that give the coefficient the carriers' own sign, and leave the Fermi level within 0.5 eV of the gap. At 300, 600 and 900 K it is still rising at one of those limits. At 300 and 600 K its coefficient is under 100 μV/K in size, so the carriers' own conduction of heat would leave a poor thermoelectric."]}, "run_times": {"this_property": ["r²SCAN+SOC single point with band energies, 7 runs (14 atoms, 72 k-points): from 18 s (bands at 13 k-points) to 86 s (bands at 78 k-points) on 16 vCPUs (Intel Xeon), summing to 5.0 min.", "Gaussian-process model of a hybrid's correction to the bands, 3 runs: 2 s each on 4 vCPUs (AMD EPYC), summing to 6 s.", "HSE06+SOC single point with band energies, 2 runs (14 atoms, 16 k-points, light settings): 1.9 min (bands at 12 k-points) and 3.4 min (bands at 18 k-points) on 16 vCPUs (Intel Xeon).", "BoltzTraP2, band interpolation and Boltzmann transport (14 atoms, 12 bands, 281 irreducible k-points): 4 s on 4 vCPUs (AMD EPYC).", "BoltzTraP2, band interpolation and search for valleys (14 atoms, 12 bands, 281 irreducible k-points): 3 s on 4 vCPUs (AMD EPYC).", "Together these used 2.8 vCPU-hours."]}}